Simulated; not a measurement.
{"title": "H₂O breaking the Si–Si chain bond of (*Si)(*SiH)₂Si(OCH₃), on Si(110), with one H on each top Si atom", "sort": "cleavage of a chain bond", "process": "chemical etching, by neutral molecules or atoms in a vacuum, with no ions, light or solvent", "equation": "(*Si)(*SiH)₂Si(OCH₃) + H₂O(g) → (*Si)(*SiH)Si(OCH₃)(OH) + *SiH₂", "notation": "A star marks an atom that is bound to the rest of the solid, a dot a dangling bond, and (g) one molecule or atom in the gas.", "surface": "Si(110), with one H on each top Si atom. On the reacting Si atom, OCH₃ took the place of H.", "molecules": ["H₂O, water"], "series": [{"series": "A molecule breaks one of a surface atom's bonds (the proton's relay: none; the surface: Si(110), with one H on each top Si atom; the site: 1; the bond: to *SiH (a chain bond); the atom's end groups: (OCH₃); the atom's bonds to the solid: 3)", "what_changes": "the etchant", "here": "H₂O"}, {"series": "A molecule breaks one of a surface atom's bonds (the etchant: H₂O; the proton's relay: none; the surface: Si(110), with one H on each top Si atom; the site: 1; the bond: to *SiH (a chain bond); the atom's bonds to the solid: 3)", "what_changes": "the atom's end groups", "here": "(OCH₃)"}, {"series": "A molecule breaks one of a surface atom's bonds (the etchant: H₂O; the proton's relay: none; the atom's end groups: (OCH₃); the atom's bonds to the solid: 3; the kind of bond: one to the solid)", "what_changes": "the surface and its site", "here": "Si(110), with one H on each top Si atom; site 1; (*Si)(*SiH)₂Si(OCH₃); bond to *SiH (a chain bond)"}], "method": {"slab": "The slab was cut from the bulk crystal, with 5 atomic layers and an H-capped back. The lowest layer and its H are held. For this record DFT relaxed all but the 24 held atoms of the slab's 88 (Si₆₀CH₂₆O), in a periodic cell of 11.53 by 10.87 Å at 90° (1.25 nm²) that is 25 Å high. The cell's sides and the held atoms' places were set beforehand, with our DFT code, another plane-wave PAW code.", "dft": "Plane-wave PAW DFT in VASP 6.6.1, with a cutoff of 500 eV, a 2×2 mesh of k-points shifted from Γ by 0.5 and 0.5 of a step, Gaussian smearing of 0.01 eV and a dipole correction. Each gas is one molecule in a box, at the same cutoff. The PAW datasets are VASP's C_GW_new, H_GW, O_GW_new and Si, whose projectors are applied in real space on slabs. Structures were converged on r²SCAN+rVV10's own forces, to 0.03 eV/Å unless a doubt says otherwise, by our optimiser, in which a learned potential only chooses the next point. A few later relaxations took BFGS steps instead. Each energy is then a single point from a fresh start, with its total moment held at a whole number. Where a closed shell on a slab had orbitals that polarise easily, or a narrow gap, a start with opposed moments was tried too, and a triplet if that won, if the gap was narrow or, in r²SCAN+rVV10, if one atom had filled and empty levels close together. A molecule with a small gap was tried at other total moments. Other methods began from r²SCAN+rVV10's moments, and on a slab kept an open shell's total. The lowest state is given, and that search can miss a lower one. The values in HSE06-D3(BJ), rev-vdW-DF2 and RPBE are such single points on r²SCAN+rVV10's structures, and not those methods' own minima or saddles. RPBE has no dispersion term, so can put a state that dispersion binds, as it does a large adsorbed molecule, far too high. The values on a finer k-mesh are single points on the same structures. Short launches in RPBE start each run, seed its spins, and print the charges of r²SCAN+rVV10's orbitals, which they then hold still. Their energies and forces, of which VASP can warn, aren't used. HSE06's exact exchange is on VASP's coarser grid (PRECFOCK = Fast), which by an estimate puts about 1% of such cases off by 0.02 to 0.05 eV, or over 10% of a small value.", "search": "Paths were searched with the potential PET-MAD (PET-MAD-S 1.6, learned from r²SCAN without spin), with D3(BJ) added. From 2 choices of reacting atoms it relaxed 99 poses with the bonds half made, tried to climb from 5 of them to saddles, and drove the bonds from 10 other starts, and found 6 paths, repeats included. 3 of the lowest paths were then tried in DFT. The record gives one that runs downhill from the gas if there is one, and otherwise the lowest, preferring those without side reactions. Each saddle has a negative curvature in DFT, and was followed down on both sides. A lower path, or another reaction altogether, may exist. Any barrier between the gas and the path's start wasn't searched for in DFT. Beside those counts, a second search from 24 new starts, with another learned potential, offered DFT two further paths. The lowest product was also sought by a second search, from new starts. DFT also relaxed 2 adsorbed forms that were built with the acid's H aimed at the site's own O. That gave the adsorbed complex.", "clusters": "A value “on a cluster” is the slab's in HSE06-D3(BJ), plus the named method's less HSE06-D3(BJ)'s on H16O2Si6, which is cut from each structure around the reacting atoms, with H on its 11 cut bonds. A gas is its own cluster. Those runs are PySCF's, all-electron and scalar-relativistic (X2C), with density fitting and no counterpoise correction. The functionals are in x2c-TZVPPall with added diffuse functions, and the VV10 and rVV10 terms are evaluated on densities that were converged without them. CCSD(T) is on restricted Hartree–Fock orbitals in x2c-TZVPPall, with a frozen core, and without the empty natural orbitals that MP2 and HSE06 hardly fill. MP2 adds those orbitals and the step to x2c-QZVPPall with diffuse functions, without extrapolating. Whatever the cluster leaves out, such as most of a molecule's binding by dispersion, stays the hybrid's. As a test of the cut, the change from r²SCAN+rVV10 to HSE06-D3(BJ) in the barrier differs by 0.01 eV between cluster and slab, or 0% of that value. In six steps of deposition, ωB97M-V's values on a cluster lay a mean 0.07 eV (6%) from its values on the whole slab in our DFT code, mostly binding more, and 0.19 eV (25%) for one adsorption.", "zero_point_terms": "They are harmonic, from the vibrations of 13 atoms at and around the reacting bonds, with all the others held. DFT's are from central differences of 0.03 Å, which soften the turning of an X–H, so that a free H₂'s or HF's reads up to about 200i cm⁻¹. "}, "known_errors": ["Where 17 saddles from the same search were set against experiments, mostly for small molecules on silicon and metals, r²SCAN+rVV10's energy from the gas was off by 0.38 eV on average (70% of their mean size), and too low in 16. Against seven measured activation energies of eliminations from silanes, halodisilanes and germanes in the gas, r²SCAN+rVV10 with zero-point terms was off by 0.18 eV on average (8%), and missed our mark on the changes between like reactions (0.28 eV off, or about 100% of their mean size). On those molecules ωB97M-V (7%) and CCSD(T) (5%) met our marks. The highest step of one atom's removal didn't predict the measured activation energies of eight whole etches of Si and SiO₂, and missed our mark. Three of those, all by halogens or their atoms, had a stage for which no path to a stable product was found, and the other five were off by 0.8 eV on average (about 80%). These checks, and any counts of repeated searches, are from calculations in our DFT code, another code. The quickest 26 of 28 steps that were searched afresh in both codes had the same sort of outcome, though in one a search found only a part of the path. Their r²SCAN+rVV10 barriers and other energies differed by a mean 0.018 eV (under 2%), and by at most 0.05 eV but for two reaction energies (0.13 and 0.28 eV), whose searches probably found different products. The other 2 weren't compared.", "In a random 44 steps with a whole barrier, a harder search from another seed moved that by a mean 0.04 eV (3%), and lowered no highest saddle by over 0.05 eV, but in two it found only a barrier 0.3 or 0.5 eV (5 or 48%) higher. Of eight with a partial or stray path, it lowered one by 1.05 eV (75% of those barriers' mean). Of 11 with no barrier, it gave a saddle in one. ", "Energies are electronic ones, extrapolated to no smearing, with no zero-point, thermal or entropy terms and no spin–orbit coupling. They hold for this slab and coverage, and the slab's size wasn't varied for this case."], "reacting_bonds": {"mechanism_searched": "The reacting Si atom gains OH, and the Si atom from which it parts gains H.", "site_and_mechanism": "directly", "bonds_to_form": ["Si49–O89", "Si56–H90"], "bonds_to_break": ["O89–H90", "Si49–Si56"]}, "outcome": "One saddle was found on the path.", "values": [{"quantity": "barrier", "definition": "The energy of the saddle less that of the adsorbed complex. The path itself starts 0.05 eV above the latter, and no barrier between those two was calculated.", "eV": {"r²SCAN+rVV10": 2.06, "CCSD(T) on a cluster": 2.41, "HSE06-D3(BJ)": 2.25, "rev-vdW-DF2": 1.97, "RPBE": 2.25, "ωB97M-V on a cluster": 2.31, "r²SCAN+rVV10 on a finer k-mesh": 2.05}, "agreement": "The slab's 3 methods with dispersion span 0.28 eV, or 14% of r²SCAN+rVV10's value.", "zero_point_term_to_add_eV": {"r²SCAN+rVV10": -0.13}}, {"quantity": "saddle's energy from the gas", "definition": "The energy of the saddle less that of the reactants apart. It's negative where the saddle lies below the gas's level.", "eV": {"r²SCAN+rVV10": 1.82, "CCSD(T) on a cluster": 2.23, "HSE06-D3(BJ)": 2.05, "rev-vdW-DF2": 1.78, "RPBE": 2.33, "ωB97M-V on a cluster": 2.13, "r²SCAN+rVV10 on a finer k-mesh": 1.82}, "agreement": "The slab's 3 methods with dispersion agree on the sign, and span 0.27 eV, or 15% of r²SCAN+rVV10's value. RPBE, without dispersion, has the same sign as r²SCAN+rVV10.", "zero_point_term_to_add_eV": {"r²SCAN+rVV10": -0.07}}, {"quantity": "reverse barrier", "definition": "The energy of the saddle less that of the path's end.", "eV": {"r²SCAN+rVV10": 1.56, "CCSD(T) on a cluster": 1.9, "HSE06-D3(BJ)": 1.65, "rev-vdW-DF2": 1.41, "RPBE": 1.26, "ωB97M-V on a cluster": 1.89, "r²SCAN+rVV10 on a finer k-mesh": 1.56}, "agreement": "The slab's 3 methods with dispersion span 0.24 eV, or 15% of r²SCAN+rVV10's value.", "zero_point_term_to_add_eV": {"r²SCAN+rVV10": -0.09}}, {"quantity": "largest rise", "definition": "Each method's own largest rise from one state to a later one, between the reactants and the products, among the states that it calculated. In r²SCAN+rVV10 it's from the adsorbed complex to the saddle.", "eV": {"r²SCAN+rVV10": 2.06, "CCSD(T) on a cluster": 2.41, "HSE06-D3(BJ)": 2.25, "rev-vdW-DF2": 1.97, "RPBE": 2.33, "ωB97M-V on a cluster": 2.31, "r²SCAN+rVV10 on a finer k-mesh": 2.05}, "agreement": "The slab's 3 methods with dispersion span 0.28 eV, or 14% of r²SCAN+rVV10's value.", "zero_point_term_to_add_eV": {"r²SCAN+rVV10": -0.13}}, {"quantity": "adsorption energy", "definition": "The energy of the adsorbed complex less that of the reactants apart. It's negative where the gas binds, before it reacts. Only places near the reacting sites were searched.", "eV": {"r²SCAN+rVV10": -0.23, "CCSD(T) on a cluster": -0.17, "HSE06-D3(BJ)": -0.19, "rev-vdW-DF2": -0.19, "RPBE": 0.08, "ωB97M-V on a cluster": -0.18, "r²SCAN+rVV10 on a finer k-mesh": -0.23}, "agreement": "The slab's 3 methods with dispersion agree on the sign, and span 0.04 eV, or 17% of r²SCAN+rVV10's value. RPBE, without dispersion, has the opposite sign to r²SCAN+rVV10.", "zero_point_term_to_add_eV": {"r²SCAN+rVV10": 0.06}}, {"quantity": "reaction energy", "definition": "The energy of the path's end less that of the reactants apart. It's negative where the step releases energy. The product is the minimum in which this path ends, and may not be the lowest.", "eV": {"r²SCAN+rVV10": 0.27, "CCSD(T) on a cluster": 0.33, "HSE06-D3(BJ)": 0.4, "rev-vdW-DF2": 0.37, "RPBE": 1.07, "ωB97M-V on a cluster": 0.24, "r²SCAN+rVV10 on a finer k-mesh": 0.26}, "agreement": "The slab's 3 methods with dispersion agree on the sign, and span 0.13 eV, or 48% of r²SCAN+rVV10's value. RPBE, without dispersion, has the same sign as r²SCAN+rVV10.", "zero_point_term_to_add_eV": {"r²SCAN+rVV10": 0.02}}, {"quantity": "reaction energy to the lowest product found", "definition": "The same equation's energy, to the lowest product found, which was built from another form of it by exchanging the places of unlike groups on one or two atoms, and relaxed by DFT. No path to that product was calculated. This case's series take this value. Its route or site: directly. In it Si49 is bonded to O84, O89, Si46 and Si56; Si58 is bonded to H81, H90, Si40 and Si51; O89 is bonded to H91 and Si49; H90 is bonded to Si58.", "eV": {"r²SCAN+rVV10": 0.12, "HSE06-D3(BJ)": 0.27, "rev-vdW-DF2": 0.23, "RPBE": 0.96, "r²SCAN+rVV10 on a finer k-mesh": 0.11}, "agreement": "The slab's 3 methods with dispersion agree on the sign, and span 0.15 eV, or 125% of r²SCAN+rVV10's value. RPBE, without dispersion, has the same sign as r²SCAN+rVV10."}], "rate_constants": {"about": "log₁₀ of rates in s⁻¹ over one saddle at one site, by harmonic transition-state theory. Each takes its method's energies, and r²SCAN+rVV10's quantum vibrations of the atoms that the zero-point terms cover, with those under 50 cm⁻¹ raised to that. The spread is that of the methods with dispersion. It isn't the whole error, since tunnelling, other paths, anharmonic motion and the other atoms' entropy are left out. None is given where a barrier is too low for the theory, or from a molecule that the method binds by under 3kT. They haven't been checked against measurements, and aren't rates of growth or etching.", "tables": [{"of": "From the gas over the saddle. It's for a free site and an ideal gas at 1 Torr, and holds while adsorbed molecules mostly desorb again. None is given where they would mostly fill the site.", "rates": [{"celsius": 25, "log10_per_second": {"r²SCAN+rVV10": -27.3, "CCSD(T) on a cluster": -34.2, "HSE06-D3(BJ)": -31.1, "rev-vdW-DF2": -26.6, "RPBE": -35.8, "ωB97M-V on a cluster": -32.4}, "spread_in_decades": 7.6}, {"celsius": 250, "log10_per_second": {"r²SCAN+rVV10": -14.6, "CCSD(T) on a cluster": -18.6, "HSE06-D3(BJ)": -16.8, "rev-vdW-DF2": -14.2, "RPBE": -19.5, "ωB97M-V on a cluster": -17.6}, "spread_in_decades": 4.4}, {"celsius": 600, "log10_per_second": {"r²SCAN+rVV10": -7.7, "CCSD(T) on a cluster": -10.1, "HSE06-D3(BJ)": -9.0, "rev-vdW-DF2": -7.5, "RPBE": -10.7, "ωB97M-V on a cluster": -9.5}, "spread_in_decades": 2.6}]}, {"of": "From the adsorbed complex over the saddle. The molecule can desorb instead, so this doesn't rank gases by how readily they react.", "rates": [{"celsius": 25, "log10_per_second": {"r²SCAN+rVV10": -21.1, "CCSD(T) on a cluster": -27.0, "HSE06-D3(BJ)": -24.3, "rev-vdW-DF2": -19.7, "RPBE": null, "ωB97M-V on a cluster": -25.4}, "spread_in_decades": 7.3}, {"celsius": 250, "log10_per_second": {"r²SCAN+rVV10": -7.3, "CCSD(T) on a cluster": null, "HSE06-D3(BJ)": null, "rev-vdW-DF2": null, "RPBE": null, "ωB97M-V on a cluster": null}}]}, {"of": "Backwards from the path's end over the saddle.", "rates": [{"celsius": 25, "log10_per_second": {"r²SCAN+rVV10": -12.4, "CCSD(T) on a cluster": -18.2, "HSE06-D3(BJ)": -14.0, "rev-vdW-DF2": -9.9, "RPBE": -7.3, "ωB97M-V on a cluster": -18.0}, "spread_in_decades": 8.3}, {"celsius": 250, "log10_per_second": {"r²SCAN+rVV10": -1.5, "CCSD(T) on a cluster": -4.9, "HSE06-D3(BJ)": -2.5, "rev-vdW-DF2": -0.1, "RPBE": 1.3, "ωB97M-V on a cluster": -4.8}, "spread_in_decades": 4.8}, {"celsius": 600, "log10_per_second": {"r²SCAN+rVV10": 4.2, "CCSD(T) on a cluster": 2.3, "HSE06-D3(BJ)": 3.7, "rev-vdW-DF2": 5.1, "RPBE": 6.0, "ωB97M-V on a cluster": 2.3}, "spread_in_decades": 2.8}]}]}, "states": {"about": "All of these are r²SCAN+rVV10's, unless a key names another method. An atom's number is its place in the cell, and a bonded neighbour is any atom within about 1.3 times the sum of the covalent radii, which at a saddle can be a mere contact. Energies count from the surface before the step, with any arriving gas far away. An imaginary wavenumber is from DFT's curvature along a direction that the optimiser's model gave, so its size is roughly a lower limit. Stiff vibrations are the harmonic ones above 1300 cm⁻¹, of the atoms around the reacting bonds alone. A slab's gap and edges are those of the whole thin slab at its k-points, surface states and underside included, so they aren't the material's own. Those points omit Γ, so they can overstate even the slab's gap, and serve only to compare states. Where a molecule has no bound empty level, its LUMO is a state of its box. The dipole is the whole cell's, and is positive where its positive end is on top. Bader's charges are left out where their basins were doubtful, and on a slab with covalent bonds between like atoms, where their signs can mislead. Hirshfeld's are on another scale, and are usually several times smaller. ", "in_order": [{"state": "the surface before the step", "is": "a minimum", "lengths_Å": {"Si49–Si56": 2.35}, "stiff_vibrations_per_cm": [2135, 2137, 2143], "bonded_neighbours_Å": {"Si49": "O84 1.66, Si46 2.34, Si58 2.35, Si56 2.35", "Si56": "H79 1.50, Si53 2.34, Si38 2.35, Si49 2.35"}, "hirshfeld_charges_e": {"Si49": 0.16, "Si56": 0.05}, "gap_eV": {"r²SCAN+rVV10": 2.08, "HSE06-D3(BJ)": 2.52}, "band_edges_from_the_vacuum_eV": {"r²SCAN+rVV10": {"highest_filled": -5.06, "lowest_empty": -2.97}, "HSE06-D3(BJ)": {"highest_filled": -5.3, "lowest_empty": -2.78}}, "dipole_e_Å": 0.17}, {"state": "the arriving gas", "is": "a molecule of H₂O", "lengths_Å": {"O89–H90": 0.96}, "stiff_vibrations_per_cm": [1629, 3778, 3882], "bonded_neighbours_Å": {"O89": "H90 0.96, H91 0.96", "H90": "O89 0.96"}, "hirshfeld_charges_e": {"O89": -0.31, "H90": 0.15}, "homo_lumo_gap_eV": {"r²SCAN+rVV10": 7.19, "HSE06-D3(BJ)": 7.95}}, {"state": "the adsorbed complex", "is": "a minimum off the path, the lowest that was found with the gas whole, which may lie at another site", "energy_eV": -0.23, "lengths_Å": {"O89–H90": 0.97, "H90–O84": 2.04, "H90–C85": 2.47}, "stiff_vibrations_per_cm": [1629, 2141, 2147, 2153, 3681, 3851], "bonded_neighbours_Å": {"O84": "C85 1.44, Si49 1.67", "C85": "H88 1.09, H87 1.09, H86 1.09, O84 1.44", "O89": "H91 0.96, H90 0.97", "H90": "O89 0.97"}, "hirshfeld_charges_e": {"O84": -0.21, "C85": -0.03, "O89": -0.3, "H90": 0.11}, "gap_eV": {"r²SCAN+rVV10": 2.08, "HSE06-D3(BJ)": 2.51}, "dipole_e_Å": -0.15}, {"state": "the path's start", "is": "a minimum", "energy_eV": -0.18, "lengths_Å": {"Si49–O89": 4.1, "Si56–H90": 3.18, "O89–H90": 0.96, "Si49–Si56": 2.36}}, {"state": "the saddle", "is": "a saddle", "energy_eV": 1.82, "lengths_Å": {"Si49–O89": 1.89, "Si56–H90": 1.7, "O89–H90": 1.37, "Si49–Si56": 2.73}, "angles_deg": {"H90–O89–Si49": 64, "Si56–Si49–O89": 81, "O89–H90–Si56": 173, "Si49–Si56–H90": 39}, "imaginary_wavenumber_per_cm": 1036, "stiff_vibrations_per_cm": [1448, 2077, 2086, 2148, 3729], "bonded_neighbours_Å": {"Si49": "O84 1.65, O89 1.89, H90 1.77, Si58 2.36, Si46 2.50, Si56 2.73", "Si56": "H79 1.51, H90 1.70, Si53 2.32, Si38 2.34, Si49 2.73", "O89": "H91 0.97, Si49 1.89", "H90": "Si56 1.70, Si49 1.77"}, "hirshfeld_charges_e": {"Si49": 0.26, "Si56": 0.07, "O89": -0.23, "H90": 0.02}, "gap_eV": {"r²SCAN+rVV10": 2.03, "HSE06-D3(BJ)": 2.47}, "dipole_e_Å": 0.17}, {"state": "the path's end", "is": "a minimum", "energy_eV": 0.27, "lengths_Å": {"Si49–O89": 1.66, "Si56–H90": 1.49, "O89–H90": 2.46, "Si49–Si56": 3.26}, "stiff_vibrations_per_cm": [2115, 2133, 2136, 2161, 3797], "bonded_neighbours_Å": {"Si49": "O84 1.66, O89 1.66, Si58 2.37, Si46 2.41", "Si56": "H90 1.49, H79 1.50, Si38 2.28, Si53 2.32", "O89": "H91 0.96, Si49 1.66", "H90": "Si56 1.49"}, "hirshfeld_charges_e": {"Si49": 0.29, "Si56": 0.12, "O89": -0.28, "H90": -0.09}, "gap_eV": {"r²SCAN+rVV10": 2.05, "HSE06-D3(BJ)": 2.49}, "dipole_e_Å": 0.14}]}, "structures": {"about": "Positions in Å of the reacting groups and the atoms that hold them, with the vacuum along +z. The minima and saddles are r²SCAN+rVV10's. The slab is periodic in its plane, so two bonded atoms may be printed a cell apart.", "the path's start": "Si38 3.85 6.79 12.96; Si46 5.77 2.73 12.94; Si49 5.76 4.06 14.88; Si53 1.91 4.08 14.87; Si56 3.84 5.42 14.86; Si58 7.69 5.43 14.87; H79 3.78 6.33 16.06; O84 5.76 2.93 16.08; O89 5.74 6.50 18.17; H90 5.06 6.68 17.51; H91 6.49 7.03 17.88", "the saddle": "Si38 3.87 6.80 12.91; Si46 5.72 2.85 13.11; Si49 5.93 4.05 15.29; Si53 1.90 4.02 14.84; Si56 3.68 5.52 14.85; Si58 7.79 5.45 14.85; H79 3.28 6.54 15.89; O84 5.84 2.54 15.95; O89 5.75 4.82 17.00; H90 4.85 5.22 16.05; H91 6.32 5.59 17.10", "the path's end": "Si38 3.75 6.95 12.79; Si46 5.82 2.68 13.12; Si49 6.22 3.68 15.28; Si53 1.94 4.11 14.81; Si56 3.68 5.63 14.65; Si58 7.74 5.46 14.95; H79 3.90 6.35 15.94; O84 7.21 2.54 15.96; O89 5.09 3.75 16.50; H90 4.98 4.96 14.36; H91 4.63 4.57 16.68"}, "run_times": ["relaxations with the learned potential PET-MAD and D3(BJ) (88 atoms): 128 s on 8 vCPUs (AMD EPYC).", "search for the step's paths with the learned potential PET-MAD and D3(BJ) (91 atoms): 1,331 s on 16 vCPUs (AMD EPYC).", "starts for a second search with the learned potential PET-MAD and D3(BJ) (91 atoms): 290 s on 8 vCPUs (AMD EPYC).", "searches for saddles and their ends with a learned potential, and not DFT (91 atoms): 57 s on one shared H100.", "single points on a second search's paths with the learned potential PET-MAD and D3(BJ) (91 atoms): 54 s on 4 vCPUs (AMD EPYC).", "search for the lowest product with the learned potential PET-MAD and D3(BJ) (91 atoms): 302 s on 16 vCPUs (AMD EPYC).", "first guesses at the step's saddles with the learned potential PET-MAD and D3(BJ) (91 atoms): 225 s on 16 vCPUs (AMD EPYC).", "relaxations with a learned potential, and not DFT (91 atoms): 61 s on one shared H100.", "checks of the proposed structures with the learned potential PET-MAD and D3(BJ) (91 atoms): 16 s on 8 vCPUs (AMD EPYC).", "single points of a molecule or a capped cluster in HSE06-D3(BJ), ωB97M-V, r²SCAN+rVV10, in a triple-zeta basis, in PySCF, 5 runs (3 to 24 atoms): 12 to 239 s each on 8 vCPUs (AMD EPYC).", "CCSD(T) of a molecule or a capped cluster in a triple-zeta basis, with MP2 in a quadruple-zeta one, in PySCF, 4 runs (21 to 24 atoms): 340 to 1,163 s each on 16 vCPUs (AMD EPYC, Intel Xeon).", "CCSD(T) of a molecule or a capped cluster in a triple-zeta basis, with MP2 in a quadruple-zeta one, in PySCF (3 atoms): 6 s on 8 vCPUs (AMD EPYC)."]}